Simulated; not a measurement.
{"formula": "C8H5Cl2NO", "space_group": "P2_1/c", "property": "spin–orbit splittings at the band edges", "method": {"name": "r²SCAN with spin–orbit coupling", "program": "dft", "known_error": "In our tests on 11 semiconductors with no atom heavier than tellurium, r²SCAN's split-off energies were typically 5% under the measured ones (in Carrier and Wei, arXiv:cond-mat/0403409), while its gaps are usually too narrow, and its spin splittings have had only one test against measurement (Sakano et al., arXiv:1205.3005)."}, "notes": ["The bands, and so the gap, were made self-consistent with spin–orbit coupling, with no atom moved.", "The crystal has an inversion, which with time reversal keeps every level twofold, so no band's spins are split.", "Coordinates of k are in the reciprocal axes of the conventional cell.", "The remaining notes are on the crystal's structure and ground state.", "In a crystal of molecules, the gap in r²SCAN+rVV10 was typically 35 to 45% narrower than by G₀W₀ in our tests."], "values": {"r²SCAN_gap_without_the_coupling_eV": 2.67, "r²SCAN_gap_with_the_coupling_eV": 2.67, "valence_top_at": "zone-boundary point k = (0.5, 0, 0)", "conduction_bottom_at": "zone-boundary point k = (0.5, 0, 0)", "valence_spin_splitting_meV": 0, "valence_spin_splitting_coefficient_α_eV_Å": 0, "conduction_spin_splitting_meV": 0, "conduction_spin_splitting_coefficient_α_eV_Å": 0}, "structure": {"cell": {"a": 11.196, "b": 5.938, "c": 14.665, "beta": 124.89}, "sites": [["C", "4e", 0.1255, 0.1856, 0.4758], ["C", "4e", 0.2068, 0.0508, 0.1127], ["C", "4e", 0.2217, 0.1423, 0.9647], ["C", "4e", 0.2307, 0.5685, 0.7029], ["C", "4e", 0.269, -0.0175, 0.0574], ["C", "4e", 0.318, 0.7606, 0.7352], ["C", "4e", 0.3555, 0.7066, 0.5901], ["C", "4e", 0.3799, 0.6702, 0.1802], ["H", "4e", 0.0624, 0.17, 0.5838], ["H", "4e", 0.1834, -0.0165, 0.2464], ["H", "4e", 0.3379, 0.6419, 0.305], ["H", "4e", 0.4021, 0.758, 0.546], ["H", "4e", 0.447, 0.5202, 0.2073], ["O", "4e", 0.065, 0.0235, 0.4155], ["N", "4e", 0.1226, 0.2551, 0.5622], ["Cl", "4e", 0.1127, 0.0163, 0.8308], ["Cl", "4e", 0.371, 0.213, 0.4773]], "relaxed_in": "r²SCAN+rVV10", "starting_structure": "a measured one from the Crystallography Open Database"}, "ground_state": {"method": "r²SCAN+rVV10", "program": "dft", "energy_above_hull_meV_per_atom": 276, "magnetic_order": "none"}, "notes_on_the_results": {"notes": ["Without the coupling, neither edge is a threefold level that lies clear of the other bands, so no split-off energy is given.", "The remaining notes are on the crystal's structure and ground state.", "Its volume ends 6% smaller than in the measured structure from which it began. The calculation leaves out thermal and zero-point expansion."]}, "run_times": {"this_property": ["r²SCAN single point, 2 runs (68 atoms): 8 s (12 k-points) and 15 s (48 k-points) on 16 vCPUs (AMD EPYC).", "r²SCAN single point with band energies, 2 runs (68 atoms, 12 k-points): 20 s (bands at 28 k-points) and 38 s (bands at 63 k-points) on 16 vCPUs (AMD EPYC).", "r²SCAN+SOC single point with band energies (68 atoms, 12 k-points, with a search for the band edges over many further k-points): 39 s on 16 vCPUs (AMD EPYC).", "Together these used 32 vCPU-minutes."]}}